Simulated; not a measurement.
{"material": "a (111) superlattice of rock-salt SrO and BaO, with 1 and 1 planes of cations in turn, stress-free", "wanted": "its energy against competing phases", "series": ["a (hkl) superlattice of rock-salt SrO and BaO, with 1 and 1 planes of cations in turn, stress-free: the layers' plane changes", "a (111) superlattice of rock-salt SrO and BaO, stress-free: the number of planes of each changes"], "method": "Plane-wave PAW DFT in VASP 6.6.1 (a patched build, r10), at 0 K and without spin, in a neutral periodic cell, Sr₄Ba₄O₈. It has a cutoff of 600 eV, mostly the GW potentials, a correction for Pulay stress, and 32 k-points, moved a quarter of a step off Γ. The learned potential PET-MAD searched for distortions from 34 shaken starts, and PBEsol relaxed its lowest minimum. Each functional relaxed the atoms and the lattice itself, and went on downhill wherever a vibration at Γ was unstable, alone or with a strain, whose stiffness was taken from the learned potential. So only distortions with this cell's period were tried. Each other phase has its own search and relaxations, in a cell and on a k-mesh of its own. HSE06's energies are for the r²SCAN+rVV10 structures, as PBEsol's on a fine k-mesh plus the hybrid's change from it on a coarse one.", "definitions": "A formula unit is that of the undoped host, SrO, with its share of any added or missing atoms. Energies have no zero-point or thermal part, and no surfaces. A cell's framework is the bonds of the cations on Sr's sites, up to 1.3 times each one's mean length. The cell counts as its phase while it keeps most of the ideal framework's bonds, gains few others, and keeps roughly its shape, so it may be tilted, distorted, or rebuilt around a dopant. Coordinations are Hoppe's effective ones. Other compounds of these elements, which weren't tried, may lie lower.", "known_errors": ["Against measurements, where the first method is judged by marks that were set beforehand.", "Whether (Be,Mg)O films grow as rock salt or as wurtzite, in r²SCAN+rVV10, PBEsol, the LDA and HSE06: it's right in 2, 2, 2 and 2 of 2 (mark 100%). That passes.", "No superlattice has a check against measurements.", "No energy of splitting has a check against measurements.", "In four cases, finer k-meshes moved these energies by up to 1.5 meV per formula unit (6% of that difference), and HSE06's by up to 4 meV (1% of that one).", "The learned potential slightly favours polar forms. Of the first 135 cells that were searched again from another seed, two ended lower, by 1 and 4 meV per formula unit. "], "a_formula_unit_could_split_into": {"rock-salt SrO": 0.5, "rock-salt BaO": 0.5}, "its energy over the compounds into which it could split, in meV per formula unit": {"r²SCAN+rVV10": 44.7, "PBEsol": 39.5, "LDA": 41.7, "HSE06": 45.6, "methods_agree_on_the_sign": "yes"}, "each_phase_in_r²SCAN+rVV10": {"rock-salt": {"space_group": "R-3m", "a_b_c_A": [5.331, 5.331, 5.331], "volume_per_formula_unit_A3": 37.88, "mean_bond_A_and_coordination": {"Sr": [2.61, 6.0], "Ba": [2.724, 6.0]}, "framework's_bonds": {"ideal": 48, "lost": 0, "new": 0}, "largest_shift_from_an_ideal_site_A": 0.1, "HSE06_gap_eV": 4.0}, "rock-salt SrO": {"space_group": "Fm-3m", "a_b_c_A": [5.142, 5.142, 5.142], "volume_per_formula_unit_A3": 33.99, "mean_bond_A_and_coordination": {"Sr": [2.571, 6.0]}, "framework's_bonds": {"ideal": 48, "lost": 0, "new": 0}, "largest_shift_from_an_ideal_site_A": 0.0, "HSE06_gap_eV": 4.81}, "rock-salt BaO": {"space_group": "Fm-3m", "a_b_c_A": [5.521, 5.521, 5.521], "volume_per_formula_unit_A3": 42.08, "mean_bond_A_and_coordination": {"Ba": [2.761, 6.0]}, "framework's_bonds": {"ideal": 48, "lost": 0, "new": 0}, "largest_shift_from_an_ideal_site_A": 0.0, "HSE06_gap_eV": 3.31}}, "run_times": ["a search with the learned potential PET-MAD, 3 runs (16 atoms): 36 to 47 s each on 16 vCPUs (AMD EPYC, Intel Xeon).", "PBEsol relaxation in VASP, 6 runs (16 atoms): 122 to 369 s each on 16 vCPUs (AMD EPYC).", "PBEsol forces on displaced atoms in VASP, 3 runs (16 atoms): 356 to 713 s each on 16 vCPUs (AMD EPYC).", "r²SCAN+rVV10 relaxation in VASP, 3 runs (16 atoms): 925 to 1,482 s each on 16 vCPUs (AMD EPYC).", "PBEsol permittivity and Born charges by perturbation theory in VASP, 4 runs (16 atoms): 752 to 1,119 s each on 16 vCPUs (AMD EPYC).", "r²SCAN+rVV10 forces on displaced atoms in VASP, 5 runs (16 atoms): 663 to 1,448 s each on 16 vCPUs (AMD EPYC).", "r²SCAN+rVV10 relaxation under constant forces in VASP (16 atoms): 1,336 s on 16 vCPUs (AMD EPYC).", "r²SCAN+rVV10 levels on a fine mesh in VASP (16 atoms): 278 s on 16 vCPUs (AMD EPYC).", "PBEsol relaxation under constant forces in VASP (16 atoms): 345 s on 16 vCPUs (AMD EPYC).", "PBEsol levels on a fine mesh in VASP, 4 runs (16 atoms): 141 to 188 s each on 16 vCPUs (AMD EPYC, Intel Xeon).", "LDA relaxation in VASP, 3 runs (16 atoms): 287 to 994 s each on 16 vCPUs (AMD EPYC).", "LDA forces on displaced atoms in VASP, 3 runs (16 atoms): 158 to 576 s each on 16 vCPUs (AMD EPYC, Intel Xeon).", "LDA permittivity and Born charges by perturbation theory in VASP (16 atoms): 987 s on 16 vCPUs (AMD EPYC).", "LDA relaxation under constant forces in VASP (16 atoms): 277 s on 16 vCPUs (AMD EPYC).", "LDA levels on a fine mesh in VASP (16 atoms): 167 s on 16 vCPUs (AMD EPYC).", "HSE06 single point in VASP, 3 runs (16 atoms): 338 to 510 s each on 32 vCPUs (AMD EPYC).", "dielectric-dependent hybrid single point in VASP (16 atoms): 451 s on 32 vCPUs (AMD EPYC)."]}